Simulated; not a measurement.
{"formula": "Nb2Pd8Pt", "space_group": "C2/m", "property": "electric field gradients and quadrupole couplings", "method": {"name": "r²SCAN", "program": "our DFT code", "known_error": "These runs use's own PAW data, which differ from the ground state's."}, "notes": ["The gradients are for atoms at rest. Vzz is the tensor's principal value of largest size. A coupling is the size of eQVzz/h, for the isotope's tabulated quadrupole moment Q (Stone, IAEA, INDC(NDS)-0833, 2021). A site's number counts its element's sites in the structure's order.", "Spin–orbit coupling is left out, which can move the gradients at and beside Pt. In our tests it moved some heavy elements' by next to nothing, and Bi's in Bi₂Se₃ by over half.", "We haven't compared a gradient at Pt with measurement, so the known error doesn't cover it."], "caution": "Some of these results are doubtful; see the notes after them.", "structure": {"cell": {"a": 14.24, "b": 3.921, "c": 6.236, "beta": 105.46}, "sites": [["Nb", "4i", 0.3631, 0, 0.8153], ["Pd", "4i", 0.0893, 0, 0.4487], ["Pd", "4i", 0.1816, 0, 0.9071], ["Pd", "4i", 0.2691, 0, 0.3638], ["Pd", "4i", 0.4538, 0, 0.2608], ["Pt", "2a", 0, 0, 0]], "relaxed_in": "r²SCAN", "starting_structure": "a calculated one from the Alexandria database"}, "values": {"sites": {"Nb": {"Vzz_1e21_V_per_m2": -0.79, "asymmetry": 0.45, "isotope": "93Nb", "quadrupole_coupling_size_MHz": 6.14, "highest_NQR_line_MHz": 1.01}, "Pd1": {"Vzz_1e21_V_per_m2": -6.41, "asymmetry": 0.39, "isotope": "105Pd", "quadrupole_coupling_size_MHz": 102, "highest_NQR_line_MHz": 29.9}, "Pd2": {"Vzz_1e21_V_per_m2": 4.03, "asymmetry": 0.83, "isotope": "105Pd", "quadrupole_coupling_size_MHz": 64.4, "highest_NQR_line_MHz": 17.5}, "Pd3": {"Vzz_1e21_V_per_m2": -5.78, "asymmetry": 0.67, "isotope": "105Pd", "quadrupole_coupling_size_MHz": 92.2, "highest_NQR_line_MHz": 25.8}, "Pd4": {"Vzz_1e21_V_per_m2": -5.32, "asymmetry": 0.95, "isotope": "105Pd", "quadrupole_coupling_size_MHz": 85.0, "highest_NQR_line_MHz": 22.7}, "Pt": {"Vzz_1e21_V_per_m2": -21.5, "asymmetry": 0.35, "Vzz_axis": "at 46° to its shortest bond (to Pd)"}}}, "ground_state": {"method": "r²SCAN", "program": "our DFT code", "energy_above_hull_meV_per_atom": 16, "magnetic_order": "none"}, "notes_on_the_results": {"notes": ["By Löwdin's projections in our DFT code, Pt's d orbitals hold 8.97 electrons, and dxy + dx²−y² − (dxz + dyz)/2 − dz² is −0.11, with z along the axis of Vzz. These counts move charge from anions to cations, so they compare only between sites with like neighbours, and to about 0.03 electron. A positive imbalance makes Vzz more positive, but uneven p orbitals, which aren't counted, often outweigh it.", "The gradient at Pd1, Pd2, Pd3, Pd4 and Pt is what is left of large parts that cancel. In our repeats of gradients over 0.3 × 10²¹ V/m² that passed our other checks, our DFT code's and VASP's sizes differed by over a quarter at 3 of 36 sites of Pd.", "At Nb, Pd1, Pd2, Pd3 and Pd4, a coarser mesh of k-points may change the gradient by up to a quarter, or by 0.04 × 10²¹ V/m² where it is small.", "Where the asymmetry is near 1, Vzz's sign and axis say little."]}, "run_times": {"this_property": ["Our DFT code, r²SCAN single point with electric field gradients (11 atoms, 1,250 k-points): 29 s on 16 vCPUs (Intel Xeon).", "Our DFT code, r²SCAN single point with electric field gradients on a coarser k-mesh as a check (11 atoms, 600 k-points): 53 s on 4 vCPUs (Intel Xeon).", "Our DFT code, r²SCAN single point (11 atoms, 600 k-points): 17 s on 16 vCPUs (AMD EPYC).", "Together these used 16 vCPU-minutes."]}}